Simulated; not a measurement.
{"formula": "Rb3TlF6", "space_group": "I4/mmm", "property": "lattice thermal conductivity", "of": {"temperature_K": 300}, "method": {"name": "harmonic phonons by finite displacements in r²SCAN", "program": "Our DFT code for the forces and phonopy 4.13 for the interpolation, with our own scripts for the force constants and sums", "known_error": "In our tests of r²SCAN, 11 of 136 crystals with a measured structure had an imaginary mode, and in 7 crystals whose lowest mode was at 20i to 73i cm⁻¹, VASP's lay within 9 cm⁻¹ of it."}, "notes": ["The vibrations are calculated without spin–orbit coupling, which can shift them with such heavy atoms.", "The remaining notes are on the crystal's structure and ground state.", "A real form can lie above another if it is made at high pressure or temperature. DFT can also misrank two forms, as r²SCAN puts rutile above anatase, and hcp Co above bcc.", "The gap of a halide in r²SCAN is typically 25 to 35% too narrow, by our tests."], "caution": "Some of these results are doubtful; see the notes after them.", "structure": {"cell": {"a": 6.819, "c": 9.742}, "sites": [["Rb", "2a", 0, 0, 0], ["Rb", "4d", 0, 0.5, 0.25], ["Tl", "2b", 0, 0, 0.5], ["F", "4e", 0, 0, 0.269], ["F", "8j", 0.1876, 0.5, 0]], "relaxed_in": "r²SCAN", "starting_structure": "a calculated one from the Materials Project"}, "values": {"conductivity_W_per_m_K": null}, "ground_state": {"method": "r²SCAN", "program": "our DFT code", "energy_above_hull_meV_per_atom": 103, "magnetic_order": "none"}, "notes_on_the_results": {"notes": ["No conductivity was calculated, since the Boltzmann equation needs every phonon to be real.", "There are imaginary modes at 10 of the 10 wavevectors that were calculated. The lowest calculated mode is 118i cm⁻¹ at Γ. It has 100% of its kinetic energy on F, and moves the atoms mostly perpendicular to c. F moves furthest. So the crystal would distort at 0 K, unless zero-point motion prevents it. Heat can make such a structure stable, which harmonic phonons can't show.", "The remaining notes are on the crystal's structure and ground state.", "The crystal lies 103 meV per atom above another structure of this formula, one built by analogy with a form of Rb₃TlCl₆, in space group P2_1/c."]}, "run_times": {"this_property": ["Our DFT code, r²SCAN single point, 31 runs: from 9 s (10 atoms, 4×4×4 k-mesh) to 29 s (20 atoms, 32 k-points) on 4 vCPUs, summing to 12 min.", "Our DFT code, r²SCAN single point, 31 runs (40 atoms, 16 k-points): 14 to 20 s each on 16 vCPUs (AMD EPYC), summing to 8.7 min.", "Our DFT code, r²SCAN DFPT permittivity and Born charges with their ground state (10 atoms, 75 k-points, further k-points of its own for the field's response): 11 s on 16 vCPUs (AMD EPYC).", "phonopy, phonon spectrum and thermal properties from given force constants (10 atoms): 3 s on 4 vCPUs (AMD EPYC).", "phonopy, phonon density of states from given force constants (10 atoms): 3 s on 4 vCPUs (AMD EPYC).", "Together these used 3.2 vCPU-hours."]}}